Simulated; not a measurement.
{"formula": "Ag2MgTeS4", "space_group": "Imma", "property": "band gap", "method": {"name": "HSE06, without phonons or spin–orbit coupling, but for the values that name the coupling", "program": "dft", "known_error": "In our tests HSE06 closed several narrow gaps, of up to 0.3 eV, and an optical one of 0.75 eV. A zero can also be false where the real crystal has a lower symmetry."}, "notes": ["The calculation keeps the crystal's symmetry, so it could miss a gap that needs orbitals or charges to order, or atoms to pair.", "The remaining notes are on the crystal's structure and ground state.", "r²SCAN puts Cu's and Ag's filled d levels too high, so such a compound's gap is typically 0.6 to 1.1 eV too narrow, and can close."], "structure": {"cell": {"a": 7.596, "b": 7.722, "c": 10.786}, "sites": [["Ag", "4a", 0, 0, 0], ["Ag", "4c", 0.25, 0.25, 0.25], ["Mg", "4d", 0.25, 0.25, 0.75], ["Te", "4b", 0, 0, 0.5], ["S", "8h", 0, 0.0152, 0.7476], ["S", "8i", 0.2498, 0.25, 0.5068]], "relaxed_in": "r²SCAN", "starting_structure": "a calculated one from the Alexandria database"}, "values": {"band_gap_eV": 0.0, "band_gap_with_spin_orbit_eV": 0.0}, "ground_state": {"method": "r²SCAN", "program": "dft", "energy_above_hull_meV_per_atom": 76, "band_gap_eV": 0.0, "band_gap_with_spin_orbit_eV": 0.0, "magnetic_order": "none"}, "notes_on_the_results": {"notes": ["The valence and conduction bands overlap, by at least 0.31 eV.", "When HSE06 is made self-consistent with spin–orbit coupling, any gap is still under 0.05 eV."]}, "run_times": {"this_property": ["HSE06 single point with band energies (16 atoms, 48 k-points, bands at 4 k-points): 35 s on 16 vCPUs (AMD EPYC).", "HSE06 single point (16 atoms, 48 k-points): 29 s on 16 vCPUs (AMD EPYC).", "HSE06+SOC single point (16 atoms, 48 k-points): 2.8 min on 32 vCPUs (Intel Xeon).", "Together these used 1.8 vCPU-hours."]}}